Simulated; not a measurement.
{"material": "Pca2₁ ZrO₂(100) on Fm-3m Ni(100)", "what": "A dielectric film's permittivity, and the inverse capacitance of its ideal interface, calculated in r²SCAN+rVV10", "check_against_measurements": "The interface capacitance from this method failed its check against measurements, so it is only an ideal, abrupt interface's and shouldn't be taken for a real device's. On six measured capacitors it did worse than guessing, being about 60 m²/F too low for two of amorphous Al₂O₃, for which sapphire stood in, and from 7 too low to 9 too high for the others. The permittivities were far better than guessing, but also missed the bars that were set beforehand: the static one through a few crystals with soft modes, and the electronic one narrowly.", "cell": {"method": "Both lattices are from r²SCAN+rVV10 in VASP, and the electrode is strained to fit the film. This is the pair's smallest fit, whose faces needn't be those that would grow. The learned potential PET-MAD, with D3's dispersion, relaxed 32 placings and chose the endings and how the two lie. The potential has no spin, so it held the electrode rigid, with stand-ins for any Fe or Co. r²SCAN+rVV10 in our DFT code then relaxed the stack to 0.01 eV/Å, within any symmetry that it nearly had, and with the electrode's last 3 Å held where that potential left it. In DFT the electrode started as a ferromagnet. It wasn't searched for unstable modes, and nothing tests whether the two would react.", "film": {"bulk_lattice_lengths_A": [5.272, 5.064, 5.085], "atoms": 54, "thickness_between_outer_atoms_A": 23.2, "plane_at_the_interface_before_relaxing": "1 O"}, "electrode": {"bulk_lattice_lengths_A": [3.469, 3.469, 3.469], "atoms": 24, "thickness_between_outer_atoms_A": 8.4, "plane_at_the_interface_before_relaxing": "4 Ni", "strain_in_the_plane": "+3.7% and +3.2%"}, "shortest_distance_across": "1.96 Å, from the electrode's Ni to the film's O"}, "definitions": "The permittivity is along the film's normal. For a film of thickness t, 1/C per area is t/(ε ε₀) plus this one interface's inverse capacitance, and a capacitor's other interface adds its own. t counts from where the film would begin if all its atoms had the density of its middle, and each Å by which that plane is moved into the film adds 11.29/ε m²/F. A negative value only means that the film acts thinner than t. The added oxide thickness is the same quantity in Å of SiO₂. The electrode's imperfect screening is included. A small part of that, the Fermi level's rise within its bands, was worked out from its levels outside the program. Here t counts from 1.11 Å above the electrode's highest atom. Our DFT code's own output counts t from the input's dielectric_boundary, midway between the two sides, and lacks that small part, so it prints another value.", "with_relaxed_ions": {"method": "r²SCAN+rVV10, on 5×5 k-points with 0.15 eV of Gaussian smearing. A charged sheet over the film draws in 3×10¹² electrons per cm², and the values come from a straight line through the potential's change in the film. The ions relax in its field, at 0 K, with the film free along its normal and in shear but clamped in its plane. Constant forces cancel those that the first relaxation left.", "program": "Our DFT code (PAW, 500 eV)", "known_error": "The permittivity was a median of 4% from measurements at room temperature, on 39 crystals, but four of the five measured above 30 came out 18 to 110% too high. The inverse capacitance failed its check, and in trials on about 40 stacks a thicker film, a tighter relaxation or an electrode's finer k-mesh moved it by up to 0.8 m²/F, but for one that then fell into another structure.", "warnings": ["Some of these results are doubtful; see the notes after them."], "moment_of_the_cell_bohr_magnetons": 17.8, "errors_from_the_lines_bend_and_any_leak_alone": {"permittivity": 0.3, "inverse_capacitance_m2_per_F": 0.1}, "static_permittivity": 20.9, "inverse_interface_capacitance_m2_per_F": 1.2, "added_oxide_thickness_A": 0.4, "notes_on_the_results": {"warnings": ["The gate stack's results may be inaccurate because the permittivity varies by 1.7% near the middle of the film. Use a thicker film of one material."]}}, "with_frozen_ions": {"method": "r²SCAN+rVV10, on 5×5 k-points with 0.15 eV of Gaussian smearing. A charged sheet over the film draws in 3×10¹² electrons per cm², and the values come from a straight line through the potential's change in the film. The ions are frozen.", "program": "Our DFT code (PAW, 500 eV)", "known_error": "The permittivity was 5% too high on average, against 36 measured crystals. This inverse capacitance wasn't compared with measurements. A k-mesh twice as fine moved it by up to 0.3 m²/F on ten electrodes. VASP repeated it within 0.5 on five of the six stacks that had a value in both codes.", "moment_of_the_cell_bohr_magnetons": 17.8, "errors_from_the_lines_bend_and_any_leak_alone": {"permittivity": 0.03, "inverse_capacitance_m2_per_F": 0.2}, "electronic_permittivity": 4.9, "inverse_interface_capacitance_m2_per_F": -0.3, "added_oxide_thickness_A": -0.1}, "bulk_crystal": {"method": "The dielectric response of the film's bulk crystal in r²SCAN+rVV10, along the film's normal, at 0 K and in a fixed cell", "program": "our DFT code", "known_error": "Against measurements, the electronic value was 5% too high on average (41 crystals). The static one was a median of 5% off (43), but up to 60% too high where a mode is soft, and over three times too high in rutile.", "pressure_at_this_lattice_GPa": -0.3, "static_permittivity": 21.5, "electronic_permittivity": 4.96}, "structure": {"about": "As relaxed above. The first 54 atoms are the film's.", "cell_in_the_plane_A": [[5.064, 0.0], [0.0, 5.085]], "symbols": "O O Zr Zr O O O O Zr Zr O O O O Zr Zr O O O O Zr Zr O O O O Zr Zr O O O O Zr Zr O O O O Zr Zr O O O O Zr Zr O O O O Zr Zr O O Ni Ni Ni Ni Ni Ni Ni Ni Ni Ni Ni Ni Ni Ni Ni Ni Ni Ni Ni Ni Ni Ni Ni Ni", "positions_A": "0.07 3.80 39.01; 2.55 1.11 38.84; 1.26 2.52 38.08; 3.87 5.00 37.92; 2.76 3.47 37.20; 0.13 1.24 36.98; 0.14 3.77 36.41; 2.79 0.85 36.12; 3.89 2.50 35.47; 1.24 5.03 35.20; 2.27 3.32 34.57; 4.95 1.23 34.20; 4.94 3.76 33.83; 2.27 0.74 33.42; 1.22 2.51 32.83; 3.91 -0.05 32.53; 2.89 3.26 31.94; 0.20 1.22 31.50; 0.21 3.76 31.22; 2.89 0.70 30.76; 3.91 2.50 30.19; 1.22 -0.04 29.88; 2.23 3.24 29.32; 4.92 1.22 28.84; 4.91 3.76 28.60; 2.23 0.69 28.11; 1.22 2.50 27.55; 3.91 -0.04 27.24; 2.90 3.23 26.68; 0.21 1.22 26.20; 0.21 3.76 25.96; 2.90 0.69 25.48; 3.91 2.50 24.91; 1.22 -0.04 24.60; 2.23 3.24 24.03; 4.92 1.22 23.57; 4.92 3.76 23.30; 2.24 0.72 22.85; 1.22 2.50 22.27; 3.91 -0.03 21.96; 2.86 3.29 21.36; 0.20 1.22 20.96; 0.20 3.76 20.63; 2.86 0.77 20.23; 3.90 2.50 19.61; 1.24 -0.04 19.33; 2.37 3.40 18.63; 4.95 1.20 18.37; 4.99 3.74 17.92; 2.28 0.86 17.60; 1.22 2.44 16.90; 3.83 5.00 16.78; 2.61 3.58 15.91; -0.03 1.22 15.79; 0.03 2.40 6.00; 3.83 3.67 7.67; 0.03 2.39 9.35; 3.83 3.67 11.01; 0.04 2.43 12.68; 3.87 3.67 14.36; 2.56 2.40 6.00; 1.30 3.67 7.67; 2.56 2.40 9.35; 1.29 3.68 11.00; 2.55 2.40 12.67; 1.28 3.69 14.40; 0.03 4.94 6.00; 3.83 1.13 7.67; 0.03 4.95 9.35; 3.83 1.13 11.02; 0.03 4.91 12.68; 3.77 1.12 14.29; 2.56 4.94 6.00; 1.30 1.13 7.67; 2.56 4.94 9.35; 1.29 1.13 11.01; 2.55 4.95 12.67; 1.32 1.13 14.33"}, "run_times": ["structure search with the learned potential PET-MAD and D3 (78 atoms): 116 s on 16 vCPUs (AMD EPYC).", "r²SCAN+rVV10 relaxation of the stack in our DFT code (78 atoms): 1,332 s on 16 vCPUs (AMD EPYC).", "r²SCAN+rVV10 gating of the stack with frozen ions in our DFT code (78 atoms): 2,182 s on 16 vCPUs (AMD EPYC).", "r²SCAN+rVV10 gating of the stack with relaxed ions in our DFT code (78 atoms): 2,114 s on 32 vCPUs (AMD EPYC).", "r²SCAN+rVV10 dielectric response of the bulk crystal in our DFT code (12 atoms): 41 s on 16 vCPUs (AMD EPYC)."]}